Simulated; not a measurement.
{"material": "amorphous SiO₂/largely crystalline HfO₂ with an oxide layer of 75% Ge and 25% Ti", "family": "dipole layers between amorphous silica and largely crystalline hafnia", "design": {"dopant": "Ge", "codopant": "Ti", "share": 25}, "added_cations_1e14_per_cm2": {"Ge": 5.44, "Ti": 1.81}, "method": "Learned potentials made this structure. NEP89 quenched the two films, and PET-MAD relaxed them, and then, with every mass set to 25 u, melted the middle of the stack at 5000 K, held it at 3200 K for 4.5 ps, cooled it to 1400 K in 9 ps and then to 100 K, and relaxed it. r²SCAN at 500 eV (PAW, Γ point, dipole correction) then relaxed it for up to 12 steps, towards 0.12 eV/Å. Atoms tagged 0 stayed where the potentials put them, and those tagged 2 moved as one body. The undoped stacks' and crystalline oxides' values were calculated beforehand in the DFT code, with the same PAW files. A threshold shift is the vacuum step of a blank, which is the same stack with a layer of HfO₂, less this stack's.", "check_against_measurements": "This method missed its check: for six elements, differences between mean shifts were 0.32 V off, where 0.25 was allowed and predicting no change gives 0.44. That supports a large change's direction, and not its size. The other quantities are unchecked. No measured shift was compared for Ge. Measured with Ti alone, in other stacks: about +0.25 V for 1 nm of its oxide (Maeng et al., Applied Physics Letters 96, 082905, 2010).", "limits": "There is no silicon channel, gate metal or fixed charge, and the layer was put at the interface by hand. The potentials have no explicit long-range electrostatics. PET-MAD's energies favour large dipoles more than r²SCAN's do, so it probably exaggerates differences between layers. The slab's free faces can set its gap. The melt's height is fixed by an assumed volume for each oxide, which the added thickness mostly repeats.", "note": "This is one small glass. Its step scatters from glass to glass by 0.6 to 1.2 V, depending on the layer, so only the mean of many is a prediction. A state's shares are as the DFT code divides it among the atoms, and another division would give other shares.", "zero_of_the_shifts": "The blank only adds HfO₂ to HfO₂, which should shift nothing, yet its vacuum step lies 0.26 ± 0.05 V from that of the stack with no layer, for an unknown cause. So the zero of these shifts is unsure by about that much, and those from the blank were mostly more negative than the measured ones. This layer's mean shift is negative from the blank and positive from the stack with no layer, so the calculation doesn't show which way it moves a threshold.", "threshold_shift_of_all_cells_V": {"mean": -0.03, "standard_error": 0.064, "cells": 124, "mean_from_the_stack_with_no_layer": 0.237}, "r2SCAN": {"vacuum_step_hafnia_less_silica_eV": -0.832, "slab_gap_eV": 3.473, "highest_filled_state_shares": {"O": 0.95, "Si": 0.0, "Hf": 0.04, "Ti": 0.0, "Ge": 0.0}, "lowest_empty_state_shares": {"O": 0.24, "Si": 0.02, "Hf": 0.01, "Ti": 0.71, "Ge": 0.03}, "threshold_shift_V": -0.776, "largest_force_left_eV_per_angstrom": 0.101, "dopants": {"Ge": {"effective_coordination_number": 4.12, "oxygen_bond_angstrom": 1.771, "share_of_its_oxygens_on_Si": 0.33, "share_of_its_oxygens_on_Hf": 0.38}, "Ti": {"effective_coordination_number": 3.95, "oxygen_bond_angstrom": 1.81, "share_of_its_oxygens_on_Si": 0.38, "share_of_its_oxygens_on_Hf": 0.25}}, "Si_O_Si_bridges": 43, "oxygens_on_one_Si": 10, "O_O_bonds": 0}, "structure_from_the_learned_potentials": {"cell_angstrom": [10.5, 10.5, 29.0], "elements": "O O O Si O Si O Si O O O Si Si O Si O Si O O Si O O O Si Si O O O Si Si O Si O Si O Si O Si O Si O O Si O Si O O O O Si O O O O O O O O O O Si O Si O Si O O O O O Si O Hf Hf O Hf O O O O O O Hf O Hf Hf O Hf O Hf O O O O O Hf Hf Hf O O Hf O Hf O O O O Hf Hf O O O Hf O O O Hf O O Hf O O O Hf O O O O O O Hf O Hf O O O Hf O O Hf O O Hf O O Ti O Ge O O O O O O Ge O O O O O Ge Ge O O Ge Ge Ti O", "tags": "111010011010001111101001000000111001010101100100101101010011110010001110222112122122121111221112111212121121212122121122212221212111212212121221111111111111111111111111", "positions_angstrom": [[2.664, 5.626, 9.992], [7.347, 2.263, 12.185], [4.531, 0.834, 9.982], [3.048, 6.274, 8.575], [6.02, 8.223, 12.606], [3.704, 4.766, 6.11], [3.866, 1.414, 7.62], [8.174, 1.01, 11.52], [4.257, 3.155, 11.601], [5.513, 8.206, 5.495], [6.786, 10.075, 14.258], [8.765, 9.824, 6.428], [5.03, 0.634, 8.437], [2.208, 0.648, 5.671], [3.597, 1.838, 10.868], [7.55, 9.999, 11.426], [5.648, 7.219, 9.137], [7.929, 7.128, 11.295], [8.46, 1.485, 9.992], [8.962, 6.721, 6.619], [8.51, 6.411, 15.105], [8.94, 5.704, 7.899], [10.147, 10.12, 5.584], [2.1, 5.935, 11.472], [7.987, 1.631, 8.414], [7.657, 6.452, 5.648], [0.04, 3.918, 9.056], [5.44, 9.821, 7.546], [5.764, 9.775, 5.939], [8.961, 4.293, 8.695], [9.212, 0.76, 12.78], [6.985, 8.492, 11.332], [0.429, 1.262, 9.088], [3.611, 1.467, 6.02], [2.461, 5.691, 5.507], [5.676, 8.884, 14.047], [8.666, 0.412, 7.618], [0.362, 3.738, 12.47], [1.766, 6.825, 7.754], [0.906, 10.233, 9.224], [6.324, 6.992, 7.693], [8.194, 4.604, 10.099], [7.841, 3.482, 13.166], [6.371, 1.542, 8.487], [6.106, 6.777, 6.087], [9.405, 8.931, 14.278], [8.414, 3.063, 7.765], [5.112, 5.533, 5.684], [2.246, 9.912, 10.153], [1.471, 6.856, 6.145], [6.19, 8.519, 9.918], [0.008, 9.322, 10.319], [4.819, 0.511, 5.343], [3.193, 5.462, 12.608], [8.879, 8.308, 7.024], [7.146, 4.826, 12.48], [3.632, 4.993, 7.73], [3.628, 3.132, 5.698], [1.804, 7.514, 11.444], [0.176, 2.598, 11.332], [1.363, 9.034, 11.262], [5.881, 7.776, 15.245], [1.202, 9.896, 6.09], [1.726, 8.403, 5.61], [7.304, 5.611, 11.033], [1.096, 9.805, 7.694], [4.09, 7.516, 8.774], [7.354, 10.024, 5.611], [0.724, 5.104, 11.669], [2.394, 2.541, 9.998], [0.774, 2.655, 9.829], [10.402, 6.494, 5.877], [4.032, 9.573, 23.223], [9.289, 9.568, 23.235], [5.179, 0.82, 23.657], [2.987, 9.549, 19.502], [4.4, 6.401, 17.886], [0.253, 2.568, 21.838], [0.496, 4.334, 16.257], [5.505, 6.072, 21.838], [5.175, 4.323, 23.652], [4.304, 9.455, 17.931], [4.028, 6.07, 23.222], [8.035, 2.568, 21.652], [4.48, 4.586, 16.993], [1.37, 0.82, 22.12], [3.99, 4.247, 19.069], [0.21, 7.836, 18.366], [1.175, 2.45, 18.159], [8.203, 6.046, 19.549], [0.256, 9.57, 21.84], [8.03, 6.072, 21.651], [1.68, 0.742, 19.973], [6.831, 4.377, 19.932], [4.205, 1.059, 19.12], [1.365, 7.819, 22.116], [1.533, 5.833, 15.786], [2.838, 2.614, 19.378], [6.816, 7.859, 20.032], [2.739, 0.825, 23.595], [0.35, 0.625, 18.365], [10.432, 7.814, 23.65], [3.018, 6.075, 19.509], [5.175, 7.82, 23.653], [8.824, 0.968, 15.846], [2.418, 0.823, 14.937], [7.993, 0.82, 23.613], [5.543, 7.958, 18.471], [4.03, 2.57, 23.224], [6.664, 2.04, 17.646], [2.778, 6.067, 21.633], [1.579, 9.538, 18.07], [1.366, 4.318, 22.117], [2.784, 9.581, 21.635], [4.257, 3.003, 14.384], [5.51, 9.573, 21.843], [7.895, 2.67, 19.505], [9.348, 1.003, 19.576], [2.735, 4.321, 23.591], [9.287, 2.566, 23.234], [0.25, 6.067, 21.834], [9.285, 7.861, 19.833], [7.99, 7.821, 23.608], [6.62, 4.321, 22.134], [10.432, 4.317, 23.652], [6.894, 0.872, 20.062], [2.782, 2.568, 21.634], [9.562, 9.536, 17.992], [2.736, 7.822, 23.585], [9.639, 6.076, 18.119], [8.171, 9.696, 19.535], [1.43, 9.615, 12.788], [9.284, 6.066, 23.234], [6.716, 9.747, 18.048], [7.989, 4.319, 23.608], [8.039, 9.578, 21.652], [0.189, 4.325, 18.256], [10.436, 0.817, 23.655], [1.606, 7.79, 19.936], [6.624, 0.821, 22.137], [5.015, 0.752, 16.108], [5.509, 2.57, 21.844], [6.62, 7.821, 22.135], [1.612, 4.343, 19.945], [3.386, 5.304, 15.577], [8.552, 10.486, 14.29], [8.871, 3.152, 17.578], [3.38, 3.741, 13.028], [4.11, 7.835, 19.917], [0.65, 6.44, 14.054], [3.498, 2.765, 17.05], [4.132, 9.378, 13.955], [9.323, 4.206, 19.787], [5.947, 5.949, 10.148], [9.931, 7.391, 14.82], [6.252, 4.82, 16.188], [9.447, 3.782, 13.241], [7.453, 3.053, 14.717], [1.698, 6.024, 17.946], [7.155, 6.81, 17.752], [3.722, 1.81, 15.591], [7.902, 2.403, 16.307], [1.667, 3.36, 13.388], [3.205, 1.023, 12.215], [5.427, 0.526, 17.836], [2.815, 10.419, 13.478], [6.956, 6.45, 15.967], [0.415, 7.604, 16.289]]}, "structure_after_r2SCAN": {"cell_angstrom": [10.5, 10.5, 29.0], "elements": "O O O Si O Si O Si O O O Si Si O Si O Si O O Si O O O Si Si O O O Si Si O Si O Si O Si O Si O Si O O Si O Si O O O O Si O O O O O O O O O O Si O Si O Si O O O O O Si O Hf Hf O Hf O O O O O O Hf O Hf Hf O Hf O Hf O O O O O Hf Hf Hf O O Hf O Hf O O O O Hf Hf O O O Hf O O O Hf O O Hf O O O Hf O O O O O O Hf O Hf O O O Hf O O Hf O O Hf O O Ti O Ge O O O O O O Ge O O O O O Ge Ge O O Ge Ge Ti O", "tags": "111010011010001111101001000000111001010101100100101101010011110010001110222112122122121111221112111212121121212122121122212221212111212212121221111111111111111111111111", "positions_angstrom": [[2.603, 5.656, 9.973], [7.216, 2.402, 12.003], [4.52, 0.878, 9.981], [3.048, 6.274, 8.575], [5.97, 8.399, 12.55], [3.704, 4.766, 6.11], [3.866, 1.414, 7.62], [8.097, 1.131, 11.465], [4.199, 3.304, 11.492], [5.513, 8.206, 5.495], [6.581, 10.405, 14.121], [8.765, 9.824, 6.428], [5.03, 0.634, 8.437], [2.208, 0.648, 5.671], [3.584, 1.948, 10.791], [7.532, 10.108, 11.358], [5.645, 7.281, 9.114], [7.903, 7.243, 11.246], [8.501, 1.557, 9.96], [8.962, 6.721, 6.619], [8.338, 6.645, 14.826], [8.94, 5.704, 7.899], [10.147, 10.12, 5.584], [1.979, 6.049, 11.404], [7.987, 1.631, 8.414], [7.657, 6.452, 5.648], [0.04, 3.918, 9.056], [5.44, 9.821, 7.546], [5.764, 9.775, 5.939], [8.961, 4.293, 8.695], [9.095, 0.995, 12.757], [6.96, 8.606, 11.287], [0.411, 1.316, 9.003], [3.611, 1.467, 6.02], [2.461, 5.691, 5.507], [5.544, 9.153, 13.928], [8.666, 0.412, 7.618], [0.294, 3.813, 12.38], [1.766, 6.825, 7.754], [0.86, 10.293, 9.188], [6.324, 6.992, 7.693], [8.197, 4.67, 10.088], [7.732, 3.608, 12.988], [6.371, 1.542, 8.487], [6.106, 6.777, 6.087], [9.079, 9.171, 14.074], [8.414, 3.063, 7.765], [5.112, 5.533, 5.684], [2.181, 10.002, 10.145], [1.471, 6.856, 6.145], [6.174, 8.603, 9.867], [-0.079, 9.424, 10.267], [4.819, 0.511, 5.343], [3.085, 5.638, 12.538], [8.879, 8.308, 7.024], [7.055, 4.974, 12.392], [3.632, 4.993, 7.73], [3.628, 3.132, 5.698], [1.696, 7.621, 11.332], [0.23, 2.611, 11.294], [1.256, 9.138, 11.225], [5.695, 8.099, 15.169], [1.202, 9.896, 6.09], [1.726, 8.403, 5.61], [7.298, 5.722, 10.964], [1.096, 9.805, 7.694], [4.09, 7.516, 8.774], [7.354, 10.024, 5.611], [0.621, 5.187, 11.576], [2.405, 2.594, 9.863], [0.789, 2.672, 9.782], [10.402, 6.494, 5.877], [3.722, 10.032, 22.878], [8.979, 10.027, 22.89], [4.869, 1.279, 23.312], [2.696, 9.982, 19.162], [4.238, 6.716, 17.624], [-0.057, 3.027, 21.493], [0.322, 4.799, 15.948], [5.194, 6.531, 21.493], [4.865, 4.782, 23.307], [4.06, 9.878, 17.642], [3.718, 6.528, 22.877], [7.725, 3.027, 21.307], [4.34, 4.88, 16.792], [1.06, 1.279, 21.775], [3.719, 4.628, 18.82], [-0.034, 8.266, 18.046], [0.88, 2.88, 17.819], [7.968, 6.479, 19.233], [-0.054, 10.029, 21.495], [7.72, 6.531, 21.306], [1.358, 1.179, 19.622], [6.556, 4.828, 19.579], [3.922, 1.452, 18.877], [1.055, 8.278, 21.771], [1.43, 6.248, 15.514], [2.531, 3.006, 19.051], [6.533, 8.318, 19.688], [2.429, 1.284, 23.25], [0.034, 1.064, 17.971], [10.122, 8.273, 23.305], [2.785, 6.491, 19.188], [4.865, 8.279, 23.308], [8.7, 1.314, 15.777], [2.257, 1.055, 14.811], [7.683, 1.279, 23.268], [5.283, 8.358, 18.11], [3.72, 3.028, 22.88], [6.425, 2.474, 17.406], [2.468, 6.525, 21.288], [1.311, 9.998, 17.71], [1.056, 4.777, 21.773], [2.474, 10.04, 21.29], [4.171, 3.263, 14.256], [5.2, 10.032, 21.498], [7.635, 3.121, 19.199], [9.046, 1.434, 19.206], [2.425, 4.78, 23.246], [8.977, 3.025, 22.89], [-0.06, 6.526, 21.49], [9.033, 8.285, 19.526], [7.68, 8.28, 23.263], [6.31, 4.78, 21.789], [10.122, 4.776, 23.307], [6.576, 1.303, 19.703], [2.472, 3.027, 21.289], [9.294, 9.918, 17.678], [2.426, 8.281, 23.24], [9.414, 6.512, 17.802], [7.912, 10.101, 19.209], [1.294, 9.74, 12.739], [8.974, 6.525, 22.889], [6.5, 10.147, 17.709], [7.679, 4.778, 23.263], [7.729, 10.037, 21.307], [-0.059, 4.768, 17.939], [10.126, 1.276, 23.31], [1.338, 8.245, 19.607], [6.314, 1.28, 21.792], [4.875, 1.116, 15.911], [5.199, 3.029, 21.499], [6.31, 8.28, 21.79], [1.33, 4.788, 19.599], [3.262, 5.61, 15.386], [8.353, 10.768, 14.251], [8.641, 3.612, 17.294], [3.298, 3.921, 12.89], [3.838, 8.258, 19.556], [0.506, 6.798, 13.763], [3.252, 3.095, 16.842], [3.986, 9.567, 13.792], [9.067, 4.661, 19.485], [5.932, 6.02, 10.114], [9.734, 7.657, 14.548], [6.126, 5.083, 15.987], [9.343, 3.858, 13.077], [7.247, 3.221, 14.494], [1.49, 6.501, 17.627], [6.965, 7.199, 17.473], [3.54, 2.1, 15.427], [7.691, 2.744, 16.112], [1.603, 3.517, 13.313], [3.087, 1.209, 12.142], [5.221, 0.934, 17.662], [2.659, 10.61, 13.387], [6.806, 6.719, 15.737], [0.215, 8.006, 15.972]]}, "run_times": ["melt and quench of 2 cells with the learned potential PET-MAD, 64 runs (168 atoms): 2,478 to 6,967 s each on 4 vCPUs (AMD EPYC, Intel Xeon).", "r²SCAN relaxation, 127 runs (168 atoms): 91 to 1,007 s each on 16 vCPUs (AMD EPYC, Intel Xeon).", "HSE06 single point, 4 runs (168 atoms): 656 to 1,028 s each on 16 vCPUs (AMD EPYC, Intel Xeon)."]}